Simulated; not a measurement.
{"formula": "Ti2RuPd", "space_group": "P4/mmm", "property": "Mössbauer parameters", "of": {"nucleus": "99Ru"}, "method": {"name": "r²SCAN", "program": "dft", "known_error": "In our tests its isomer shifts missed 11 measured ones by 0.06 mm/s on average, of a range of 1.9."}, "notes": ["The parameters are for atoms at rest. Velocities are for the γ ray of 89.4 keV. The coupling is eQVzz, for the excited level's tabulated quadrupole moment Q of +231 mb (Stone, IAEA, INDC(NDS)-0833, 2021).", "The isomer shift is against Ru metal, from the density at the nucleus by a straight line that is fitted to the measured shifts of 11 sites. Four of those are complex ions, which we calculated in salts of our own choice. We haven't compared this nucleus's calculated couplings with measured ones."], "values": {"sites": {"Ru": {"isomer_shift_mm_per_s": 0.07, "quadrupole_coupling_mm_per_s": -0.28, "Vzz_1e21_V_per_m2": -3.68, "asymmetry": 0, "Vzz_axis": "along c"}}}, "structure": {"cell": {"a": 4.382, "c": 3.121}, "sites": [["Ti", "2e", 0, 0.5, 0.5], ["Ru", "1a", 0, 0, 0], ["Pd", "1c", 0.5, 0.5, 0]], "relaxed_in": "r²SCAN", "starting_structure": "a calculated one from the Alexandria database"}, "ground_state": {"method": "r²SCAN", "program": "dft", "energy_above_hull_meV_per_atom": 92, "magnetic_order": "none"}, "notes_on_the_results": {"notes": ["By Löwdin's projections, Ru's d orbitals hold 7.46 electrons, and dxy + dx²−y² − (dxz + dyz)/2 − dz² is +0.03, with z along the axis of Vzz. These counts move charge from anions to cations, so they compare only between sites with like neighbours, and to about 0.03 electron. A positive imbalance makes Vzz more positive, but uneven p orbitals, which aren't counted, often outweigh it."]}, "run_times": {"this_property": ["r²SCAN single point with electric field gradients (4 atoms, 16,200 k-points): 22 s on 16 vCPUs (Intel Xeon).", "r²SCAN single point with electric field gradients (4 atoms, 6,084 k-points): 30 s on 4 vCPUs (Intel Xeon).", "r²SCAN single point (4 atoms, 3,388 k-points): 26 s on 4 vCPUs (Intel Xeon).", "Together these used 9.6 vCPU-minutes."]}}